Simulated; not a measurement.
{"formula": "TaS2", "space_group": "P6_3/mmc", "property": "orbital make-up of the electronic states", "method": {"name": "r²SCAN+rVV10, with Löwdin's projections of the states", "program": "our DFT code", "known_error": "In our tests on 61 crystals, our DFT code and VASP agreed within 0.05 eV on a centre and 1 point on a share nine times in ten, but another choice of orbitals often changes a share by 10 to 60% of itself, and typically moves a centre by 0.1 eV, or by 0.3 for an early metal's d and 0.7 for a metal's p."}, "notes": ["Our DFT code projects the states on free atoms' orbitals, made orthogonal by Löwdin's method, and our own script averages over energy, so counts and shares are approximate.", "A shell's centre is the mean energy of the middle 80% of its filled states, over all its element's atoms, and its marks are the means around their 10% and 90% points. Its count includes its share of the bonds, so a formally empty shell has one too.", "Energies are from the Fermi level, and states are counted down to −17 eV. A shell may have gaps between its marks, so its centre is a mean and needn't be a level. Weight in a distant band can pull a mark far out, and the centre too.", "Densities of states are of both spins, and are converged to about 5%, except beside narrow peaks and in dips. Those at the Fermi level are averaged over about 0.1 eV, so beside a steep edge they take in its tail.", "The rest of the states lies in shells that aren't named, such as most elements' outer s, or in no orbital, as between the atoms. Most metals' empty p shells aren't projected on, so their neighbours' counts and shares take in part of that weight.", "These states are calculated without spin–orbit coupling, which would split Ta 5d.", "The remaining notes are on the crystal's structure and ground state.", "r²SCAN+rVV10 can give a metal moments that are too large, or that the real one lacks, and can choose the wrong order."], "caution": "The crystal's structure or ground state is in some doubt; see the notes after the results.", "structure": {"cell": {"a": 3.344, "c": 23.962}, "sites": [["Ta", "2a", 0, 0, 0], ["Ta", "2b", 0, 0, 0.25], ["S", "4f", "1/3", "2/3", 0.0637], ["S", "4f", "1/3", "2/3", 0.6854]], "relaxed_in": "r²SCAN+rVV10", "starting_structure": "a calculated one from the Materials Cloud three-dimensional crystals database, as copied in the data set Massive Atomic Diversity"}, "values": {"filled_shells": {"Ta 5d": {"electrons_per_atom": 3.8, "centre_eV": null, "lower_mark_eV": null, "upper_mark_eV": -0.4}, "S 3p": {"electrons_per_atom": 4.4, "centre_eV": -3.75, "lower_mark_eV": -5.9, "upper_mark_eV": -1.7}}, "states_at_the_fermi_level_per_eV_per_atom": 0.41, "mean_states_per_eV_per_atom_in_ranges_from_the_fermi_level": {"−1.5 to 0 eV": 0.3, "−0.3 to 0 eV": 0.39, "0 to 0.3 eV": 0.49, "0 to 1.5 eV": 0.34}, "shares_at_the_fermi_level_percent": {"Ta 5d": 71, "S 3p": 23, "the rest": 6}, "states_at_the_fermi_level_per_eV_per_atom_of_its_element": {"Ta 5d": 0.87, "S 3p": 0.14}}, "ground_state": {"method": "r²SCAN+rVV10", "program": "our DFT code", "energy_above_hull_meV_per_atom": 0, "magnetic_order": "antiferromagnetic"}, "notes_on_the_results": {"notes": ["Part of Ta 5d lies far down, among the s bands, which pull its lower mark down to −10.4 eV, and can pull its centre too, which comes out at −3.91 eV, so neither is given as a value.", "Within 1.5 eV of the Fermi level the density of states, per eV and atom and averaged over about 0.1 eV, is highest (0.58) at +0.25 eV. It stays above half of that from −0.68 to +0.62 eV. Within 1.5 eV of the Fermi level it is lowest (0.15) at −1.15 eV.", "The remaining notes are on the crystal's structure and ground state.", "In its magnetic order, a distortion shifts atoms by up to 0.01 Å, which is averaged out in the structure that is given."]}, "run_times": {"this_property": ["Our DFT code, r²SCAN+rVV10 single point with density of states (48 atoms, 99 k-points, 360-point k-mesh for the density of states, spin-polarised): 8.4 min on 16 vCPUs (AMD EPYC)."]}}